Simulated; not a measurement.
{"material": "amorphous SiO₂/largely crystalline HfO₂ with an oxide layer of 50% Ce and 50% Dy", "family": "dipole layers between amorphous silica and largely crystalline hafnia", "design": {"dopant": "Ce", "codopant": "Dy", "share": 50}, "added_cations_1e14_per_cm2": {"Ce": 3.63, "Dy": 3.63}, "method": "Learned potentials made this structure. NEP89 quenched the two films, and PET-MAD relaxed them, and then, with every mass set to 25 u, melted the middle of the stack at 5000 K, held it at 3200 K for 4.5 ps, cooled it to 1400 K in 9 ps and then to 100 K, and relaxed it. r²SCAN in our DFT code at 500 eV (PAW, Γ point, dipole correction) then relaxed it for up to 12 steps, towards 0.12 eV/Å. Atoms tagged 0 stayed where the potentials put them, and those tagged 2 moved as one body. The undoped stacks' and crystalline oxides' values were calculated beforehand in our DFT code, with the same PAW files. A threshold shift is the vacuum step of a blank, which is the same stack with a layer of HfO₂, less this stack's. The learned potential is poor for open 4f shells, so it melted Y in place of Dy, and only the DFT relaxation tells the two apart. There Dy is trivalent, with its 4f electrons held in the core, so their levels are left out of the gap.", "check_against_measurements": "This method missed its check: for six elements, differences between mean shifts were 0.32 V off, where 0.25 was allowed and predicting no change gives 0.44. That supports a large change's direction, and not its size. The other quantities are unchecked. No measured shift was compared for Ce. Measured with Dy alone, in other stacks: about −0.25 V from a 1 nm cap, of which an unknown share reached the interface (Van Elshocht et al., Journal of Vacuum Science and Technology B 27, 209, 2009).", "limits": "There is no silicon channel, gate metal or fixed charge, and the layer was put at the interface by hand. The potentials have no explicit long-range electrostatics. PET-MAD's energies favour large dipoles more than r²SCAN's do, so it probably exaggerates differences between layers. The slab's free faces can set its gap. The melt's height is fixed by an assumed volume for each oxide, which the added thickness mostly repeats.", "note": "This is one small glass. Its step scatters from glass to glass by 0.6 to 1.2 V, depending on the layer, so only the mean of many is a prediction. A state's shares are as our DFT code divides it among the atoms, and another division would give other shares.", "caution": "Some of these results are doubtful; see the notes after them.", "zero_of_the_shifts": "The blank only adds HfO₂ to HfO₂, which should shift nothing, yet its vacuum step lies 0.26 ± 0.05 V from that of the stack with no layer, for an unknown cause. So the zero of these shifts is unsure by about that much, and those from the blank were mostly more negative than the measured ones.", "threshold_shift_of_all_cells_V": {"mean": -0.493, "standard_error": 0.064, "cells": 121, "mean_from_the_stack_with_no_layer": -0.224}, "r2SCAN": {"vacuum_step_hafnia_less_silica_eV": -0.659, "slab_gap_eV": 1.202, "highest_filled_state_shares": {"O": 0.94, "Si": 0.0, "Hf": 0.04, "Dy": 0.01, "Ce": 0.0}, "lowest_empty_state_shares": {"O": 0.04, "Si": 0.0, "Hf": 0.0, "Dy": 0.0, "Ce": 0.96}, "threshold_shift_V": -0.865, "largest_force_left_eV_per_angstrom": 0.503, "dopants": {"Ce": {"effective_coordination_number": 4.7, "oxygen_bond_angstrom": 2.211, "share_of_its_oxygens_on_Si": 0.4, "share_of_its_oxygens_on_Hf": 0.55}, "Dy": {"effective_coordination_number": 5.17, "oxygen_bond_angstrom": 2.233, "share_of_its_oxygens_on_Si": 0.29, "share_of_its_oxygens_on_Hf": 0.62}}, "Si_O_Si_bridges": 42, "oxygens_on_one_Si": 12, "O_O_bonds": 0}, "structure_from_the_learned_potentials": {"cell_angstrom": [10.5, 10.5, 29.0], "elements": "O Si Si O O O Si O O O O Si O Si Si O Si Si O O O Si Si O O O O O O O O O Si O O O Si Si O O O Si O O O O Si O Si O Si O O O O Si O O Si Si O O Si Si O O Si O Si O O O Hf O O Hf O O Hf O O O Hf Hf Hf O O Hf O O Hf O O Hf O O O Hf O O O O O O Hf Hf O O O O O O O O O O O Hf Hf O O O O O O Hf Hf O O Hf O O Hf Hf Hf O O O O Hf O Hf Hf Hf O Dy O O O O Dy O Ce O O O O Ce Dy O O Ce Ce O O Dy", "tags": "1101111001111010111110111011011110010100000000110000011001111100100100001221221122211221221112221111111221112112122212211121221222112222211112211111111111111111111111", "positions_angstrom": [[1.499, 2.299, 9.016], [1.91, 8.478, 9.228], [0.545, 3.571, 8.637], [2.431, 1.293, 11.208], [0.431, 4.597, 9.843], [8.99, 4.153, 11.242], [3.875, 3.774, 13.659], [4.433, 6.752, 5.05], [5.133, 9.379, 5.546], [8.586, 9.411, 10.289], [4.823, 5.475, 9.251], [9.746, 5.418, 10.55], [8.284, 1.562, 14.825], [8.955, 9.348, 6.687], [5.514, 9.292, 11.682], [5.259, 4.156, 5.106], [0.483, 7.802, 11.927], [8.475, 9.603, 11.904], [1.595, 7.734, 13.033], [4.89, 1.554, 10.006], [4.538, 8.154, 12.095], [8.358, 6.497, 7.941], [4.723, 9.977, 16.037], [7.093, 3.03, 12.452], [4.162, 2.68, 12.443], [4.256, 7.725, 7.488], [8.944, 6.346, 9.469], [8.562, 0.628, 12.362], [6.817, 6.023, 7.864], [4.889, 0.272, 12.246], [10.303, 6.296, 11.784], [6.996, 9.078, 12.383], [5.918, 0.499, 9.252], [9.848, 2.943, 7.663], [9.446, 10.3, 7.901], [4.235, 8.515, 15.517], [4.066, 5.213, 5.484], [4.041, 1.453, 11.414], [5.896, 3.523, 7.517], [5.955, 1.586, 5.591], [10.474, 4.151, 5.374], [6.244, 3.152, 5.971], [1.408, 8.662, 7.724], [2.59, 8.597, 5.483], [10.284, 9.016, 5.762], [8.441, 7.936, 7.261], [7.351, 4.346, 11.531], [10.353, 0.783, 10.123], [6.064, 0.06, 6.205], [7.864, 3.404, 5.784], [1.165, 8.214, 6.191], [2.559, 4.74, 5.037], [1.379, 4.453, 7.54], [7.512, 0.985, 9.27], [3.559, 0.568, 15.638], [1.242, 4.994, 5.988], [0.971, 6.608, 6.02], [2.737, 7.048, 9.252], [1.496, 0.938, 9.908], [8.972, 0.196, 9.392], [5.744, 9.609, 10.091], [6.839, 4.221, 9.958], [9.262, 3.897, 6.449], [3.867, 6.323, 8.277], [2.293, 10.076, 9.452], [5.434, 0.229, 7.705], [4.122, 8.143, 5.89], [0.838, 8.26, 10.421], [6.134, 4.733, 8.578], [9.126, 5.378, 7.09], [7.634, 10.082, 6.048], [3.843, 5.244, 7.084], [9.182, 4.462, 16.51], [5.524, 7.616, 22.146], [5.523, 10.339, 21.953], [0.241, 1.856, 18.34], [9.024, 7.615, 22.145], [7.276, 5.13, 23.908], [1.987, 4.814, 16.243], [7.285, 1.075, 20.316], [9.026, 10.339, 21.954], [0.273, 2.689, 23.958], [9.024, 3.837, 23.535], [8.831, 5.029, 19.837], [7.35, 2.312, 18.642], [3.773, 5.13, 23.908], [9.022, 2.365, 22.145], [1.994, 9.879, 19.793], [3.773, 7.938, 23.96], [7.274, 2.688, 23.963], [8.933, 9.896, 19.706], [0.165, 0.894, 20.152], [8.8, 8.302, 14.986], [9.025, 9.086, 23.536], [0.275, 7.938, 23.959], [0.275, 10.38, 23.91], [9.194, 8.913, 17.9], [2.175, 4.956, 19.878], [2.107, 5.815, 18.062], [4.966, 9.649, 17.635], [7.022, 3.894, 19.796], [5.478, 1.56, 18.416], [2.116, 0.813, 18.316], [0.273, 5.13, 23.908], [2.025, 3.836, 23.534], [1.883, 1.685, 15.646], [1.604, 3.169, 19.289], [8.768, 0.9, 18.159], [7.274, 10.379, 23.91], [0.256, 5.881, 16.045], [4.062, 3.916, 19.656], [9.026, 5.09, 21.95], [9.325, 3.353, 18.732], [2.025, 10.338, 21.953], [5.525, 5.09, 21.952], [5.525, 2.365, 22.147], [7.092, 9.11, 19.739], [5.525, 3.836, 23.535], [7.274, 6.501, 22.434], [3.754, 6.327, 20.296], [2.001, 8.582, 18.021], [0.265, 5.906, 20.172], [2.025, 2.364, 22.145], [0.247, 8.815, 19.984], [3.774, 2.689, 23.961], [3.774, 1.25, 22.436], [5.558, 5.34, 19.868], [7.275, 7.938, 23.962], [2.023, 5.09, 21.952], [2.024, 9.086, 23.536], [7.312, 6.32, 20.35], [3.846, 8.975, 19.828], [0.273, 6.5, 22.434], [5.525, 9.086, 23.536], [0.273, 1.25, 22.435], [2.024, 7.616, 22.143], [3.774, 10.38, 23.911], [2.454, 3.554, 14.473], [3.056, 3.092, 16.913], [3.546, 2.24, 18.707], [8.984, 5.832, 18.038], [7.273, 1.25, 22.436], [3.774, 6.501, 22.434], [5.491, 10.235, 19.712], [7.333, 3.45, 16.906], [0.134, 7.346, 18.18], [7.283, 5.736, 12.332], [4.014, 5.249, 13.124], [0.476, 3.263, 16.609], [6.17, 10.473, 15.434], [8.882, 10.187, 16.17], [3.736, 1.0, 20.353], [9.653, 2.45, 13.24], [3.608, 5.92, 15.801], [5.117, 3.329, 14.673], [9.406, 4.194, 14.381], [9.668, 8.636, 12.464], [8.682, 6.614, 13.996], [5.757, 4.854, 16.148], [5.421, 6.028, 17.996], [0.343, 0.699, 16.531], [6.393, 1.558, 13.93], [3.808, 7.617, 17.829], [7.637, 5.712, 15.584], [0.814, 1.5, 13.955], [3.562, 7.236, 13.762]]}, "structure_after_r2SCAN": {"cell_angstrom": [10.5, 10.5, 29.0], "elements": "O Si Si O O O Si O O O O Si O Si Si O Si Si O O O Si Si O O O O O O O O O Si O O O Si Si O O O Si O O O O Si O Si O Si O O O O Si O O Si Si O O Si Si O O Si O Si O O O Hf O O Hf O O Hf O O O Hf Hf Hf O O Hf O O Hf O O Hf O O O Hf O O O O O O Hf Hf O O O O O O O O O O O Hf Hf O O O O O O Hf Hf O O Hf O O Hf Hf Hf O O O O Hf O Hf Hf Hf O Dy O O O O Dy O Ce O O O O Ce Dy O O Ce Ce O O Dy", "tags": "1101111001111010111110111011011110010100000000110000011001111100100100001221221122211221221112221111111221112112122212211121221222112222211112211111111111111111111111", "positions_angstrom": [[1.505, 2.287, 8.97], [1.849, 8.444, 9.239], [0.545, 3.571, 8.637], [2.374, 1.329, 11.17], [0.358, 4.518, 9.889], [8.86, 4.079, 11.268], [3.439, 4.026, 13.473], [4.433, 6.752, 5.05], [5.133, 9.379, 5.546], [8.437, 9.436, 10.183], [4.826, 5.482, 9.253], [9.641, 5.324, 10.562], [7.888, 1.501, 14.644], [8.955, 9.348, 6.687], [5.347, 9.588, 11.734], [5.259, 4.156, 5.106], [0.251, 7.761, 11.837], [8.307, 9.601, 11.8], [1.28, 7.876, 13.005], [4.814, 1.738, 9.926], [4.267, 8.545, 12.164], [8.358, 6.497, 7.941], [4.304, 9.98, 15.991], [6.809, 3.012, 12.417], [3.88, 3.05, 12.214], [4.256, 7.725, 7.488], [8.903, 6.293, 9.481], [8.663, 0.604, 12.177], [6.817, 6.023, 7.864], [4.832, 0.621, 12.273], [10.222, 6.198, 11.786], [6.821, 9.251, 12.375], [5.858, 0.634, 9.237], [9.848, 2.943, 7.663], [9.446, 10.3, 7.901], [3.987, 8.496, 15.418], [4.066, 5.213, 5.484], [3.95, 1.694, 11.338], [5.896, 3.523, 7.517], [5.955, 1.586, 5.591], [10.474, 4.151, 5.374], [6.244, 3.152, 5.971], [1.408, 8.662, 7.724], [2.59, 8.597, 5.483], [10.284, 9.016, 5.762], [8.441, 7.936, 7.261], [7.202, 4.285, 11.498], [10.307, 0.808, 10.064], [6.064, 0.06, 6.205], [7.864, 3.404, 5.784], [1.165, 8.214, 6.191], [2.559, 4.74, 5.037], [1.379, 4.453, 7.54], [7.467, 1.078, 9.232], [3.092, 0.486, 15.57], [1.242, 4.994, 5.988], [0.971, 6.608, 6.02], [2.717, 7.034, 9.251], [1.446, 0.934, 9.884], [8.909, 0.245, 9.358], [5.6, 9.806, 10.138], [6.809, 4.13, 9.91], [9.262, 3.897, 6.449], [3.867, 6.323, 8.277], [2.21, 10.03, 9.517], [5.434, 0.229, 7.705], [4.122, 8.143, 5.89], [0.686, 8.166, 10.339], [6.134, 4.733, 8.578], [9.126, 5.378, 7.09], [7.634, 10.082, 6.048], [3.843, 5.244, 7.084], [8.498, 4.411, 16.285], [4.725, 7.599, 21.887], [4.723, 10.322, 21.694], [-0.567, 1.864, 18.085], [8.224, 7.598, 21.886], [6.476, 5.112, 23.648], [1.328, 4.812, 15.926], [6.486, 1.128, 20.03], [8.227, 10.322, 21.694], [-0.526, 2.672, 23.698], [8.224, 3.82, 23.275], [8.033, 5.035, 19.562], [6.547, 2.288, 18.302], [2.973, 5.113, 23.649], [8.222, 2.348, 21.886], [1.215, 9.907, 19.523], [2.973, 7.921, 23.701], [6.474, 2.671, 23.704], [8.149, 9.891, 19.485], [-0.57, 0.901, 19.884], [8.439, 8.302, 14.847], [8.226, 9.069, 23.277], [-0.525, 7.921, 23.7], [-0.525, 10.363, 23.651], [8.36, 8.858, 17.751], [1.373, 4.977, 19.608], [1.335, 5.839, 17.806], [4.389, 9.576, 17.564], [6.221, 3.907, 19.392], [4.678, 1.579, 18.139], [1.385, 0.882, 17.943], [-0.527, 5.113, 23.649], [1.225, 3.819, 23.275], [1.319, 1.446, 15.725], [0.812, 3.185, 19.027], [7.996, 0.888, 17.931], [6.474, 10.362, 23.651], [-0.447, 5.839, 15.762], [3.268, 3.944, 19.439], [8.226, 5.072, 21.691], [8.508, 3.365, 18.358], [1.225, 10.321, 21.694], [4.725, 5.073, 21.692], [4.725, 2.348, 21.888], [6.328, 9.119, 19.632], [4.725, 3.819, 23.276], [6.474, 6.484, 22.175], [2.972, 6.354, 20.007], [1.235, 8.642, 17.75], [-0.536, 5.912, 19.908], [1.225, 2.347, 21.886], [-0.501, 8.821, 19.745], [2.974, 2.672, 23.701], [2.974, 1.232, 22.177], [4.773, 5.336, 19.622], [6.475, 7.92, 23.702], [1.223, 5.072, 21.692], [1.225, 9.068, 23.276], [6.538, 6.293, 20.092], [3.036, 9.0, 19.609], [-0.527, 6.483, 22.174], [4.725, 9.069, 23.277], [-0.527, 1.233, 22.176], [1.224, 7.599, 21.884], [2.974, 10.363, 23.652], [1.905, 4.042, 14.04], [2.35, 3.088, 16.622], [2.792, 2.294, 18.489], [8.244, 5.828, 17.775], [6.473, 1.233, 22.177], [2.974, 6.484, 22.174], [4.73, 10.243, 19.519], [6.564, 3.367, 16.425], [-0.617, 7.36, 17.961], [7.126, 5.727, 12.183], [4.005, 5.502, 13.215], [-0.184, 3.196, 16.358], [5.752, 10.596, 15.512], [8.124, 10.092, 15.992], [2.912, 1.016, 20.075], [9.394, 2.392, 13.18], [2.902, 6.09, 15.698], [4.408, 3.411, 14.683], [8.834, 4.138, 14.217], [9.356, 8.471, 12.313], [8.444, 6.575, 13.871], [5.127, 5.176, 15.828], [4.71, 6.069, 17.771], [-0.422, 0.603, 16.348], [5.974, 1.934, 14.2], [3.042, 7.605, 17.66], [7.104, 5.752, 15.319], [0.628, 1.536, 13.902], [3.237, 7.443, 13.674]]}, "notes_on_the_results": {"known_limit": "Where our DFT code holds a lanthanide's 4f shell in the core, it uses pslibrary's PAW files with an added f projector. That projector was set by agreement with VASP, so a repeat in VASP isn't wholly independent. "}, "run_times": ["melt and quench of 2 cells with the learned potential PET-MAD, 64 runs (166 atoms): 2,069 to 6,482 s each on 4 vCPUs (AMD EPYC, Intel Xeon).", "r²SCAN relaxation in our DFT code, 128 runs (166 atoms): 449 to 12,205 s each on 16 vCPUs (AMD EPYC, Intel Xeon).", "HSE06 single point in our DFT code, 3 runs (166 atoms): 586 to 864 s each on 16 vCPUs (AMD EPYC, Intel Xeon)."]}